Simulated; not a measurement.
{"material": "amorphous Sn₅₂In₂₀W₁₈Zn₁₀ oxide", "nominal_atomic_percent": {"In": 6.71, "O": 66.44, "Sn": 17.45, "W": 6.04, "Zn": 3.36}, "how_its_cells_were_made": "The learned potential PET-MAD-S 1.6 cooled 6 melts of about 99 atoms (starting temperature 3200 to 3800 K) at 69 to 84 K/ps, with its pressure corrected to DFT's, to 45% of their starting temperature, and then to 300 K in a few ps. VASP, in r²SCAN+rVV10 without spin, then relaxed each glass's atoms and volume at 0 K. Springs kept the hot anions from pairing. So fast a quench leaves more disorder than a real glass has, and the composition may really crystallise or unmix.", "cell": "Number 6 of 6. One cell's values scatter about the glass's.", "atoms_in_the_cell": {"In": 8, "O": 67, "Sn": 17, "W": 6, "Zn": 3}, "structure": {"method": "A learned potential's quench, last relaxed in r²SCAN+rVV10 by our DFT code.", "cubic_cell_side_angstrom": 10.9, "positions_angstrom": {"In": [[9.06, 0.88, 3.89], [3.16, 10.4, 4.73], [4.82, 6.01, 0.15], [3.39, 3.05, 0.01], [8.74, 3.37, 6.39], [1.28, 1.12, 1.68], [0.24, 8.82, 3.78], [0.29, 3.51, 4.11]], "O": [[10.83, 2.82, 6.08], [4.74, 2.77, 4.89], [2.87, 3.13, 7.36], [10.29, 10.55, 8.33], [8.27, 0.5, 10.07], [8.41, 1.01, 1.8], [6.19, 0.32, 0.32], [10.17, 4.39, 2.3], [6.9, 4.76, 3.78], [6.63, 2.74, 10.02], [0.29, 2.21, 8.53], [10.81, 1.73, 3.16], [6.04, 7.89, 7.42], [1.73, 10.46, 3.08], [2.1, 10.44, 0.39], [1.54, 5.46, 1.39], [10.64, 7.08, 5.25], [1.31, 2.86, 0.44], [7.87, 6.16, 5.99], [1.89, 5.13, 6.04], [6.83, 8.65, 10.23], [0.81, 8.08, 2.0], [5.02, 0.3, 3.8], [1.11, 8.21, 10.09], [4.21, 5.3, 4.13], [8.74, 1.53, 7.8], [3.63, 8.7, 3.63], [6.34, 6.88, 1.42], [10.21, 5.19, 7.19], [1.21, 7.18, 7.57], [5.2, 5.02, 6.91], [2.21, 1.09, 5.76], [9.37, 4.48, 4.59], [4.62, 10.18, 8.88], [4.1, 1.6, 9.52], [9.35, 9.73, 3.4], [6.87, 9.49, 2.49], [1.59, 8.9, 5.43], [6.16, 7.73, 4.39], [4.43, 9.57, 1.33], [3.65, 7.26, 6.2], [4.32, 7.55, 9.64], [6.66, 5.87, 9.84], [2.18, 3.87, 3.48], [4.09, 4.51, 1.59], [5.73, 2.01, 7.47], [3.36, 1.69, 1.6], [6.02, 2.39, 2.07], [1.96, 6.58, 3.96], [7.72, 2.19, 4.95], [4.36, 4.47, 9.71], [8.71, 8.58, 6.09], [3.65, 7.04, 1.72], [7.88, 4.22, 7.96], [7.86, 4.56, 1.38], [4.53, 0.02, 6.31], [8.63, 6.94, 3.18], [1.93, 0.07, 8.12], [9.41, 7.49, 8.3], [9.41, 2.96, 10.6], [10.73, 0.53, 10.67], [7.37, 10.58, 5.29], [9.03, 8.56, 0.58], [10.04, 0.11, 5.71], [9.73, 6.02, 10.72], [0.88, 4.93, 9.49], [6.96, 10.3, 8.15]], "Sn": [[6.07, 4.26, 8.61], [0.12, 6.76, 9.28], [0.03, 4.4, 0.42], [1.02, 10.09, 9.67], [2.51, 8.98, 1.77], [0.54, 0.98, 6.79], [5.27, 8.15, 2.61], [8.59, 10.37, 7.03], [7.58, 2.63, 0.87], [3.55, 1.23, 7.59], [7.9, 10.14, 0.81], [3.72, 4.2, 5.84], [7.8, 8.8, 4.25], [7.92, 6.96, 0.07], [6.09, 0.91, 9.23], [5.94, 1.22, 5.41], [4.95, 0.6, 1.87]], "W": [[1.95, 7.11, 5.92], [9.42, 6.7, 6.59], [9.72, 1.51, 9.44], [8.47, 5.16, 3.1], [2.73, 5.46, 2.73], [5.53, 8.63, 8.92]], "Zn": [[5.77, 6.62, 5.94], [1.03, 4.05, 7.62], [5.27, 3.78, 3.21]]}}, "density": {"method": "The volume that VASP's r²SCAN+rVV10 gave after the learned potential's quench.", "known_error": "It was 4% from the measured density (root mean square) in 45 oxide glasses and dense films.", "g_per_cm3": 6.81}, "thermal_conductivity": {"method": "Calculated by the harmonic theory of Allen and Feldman, in r²SCAN+rVV10 without spin, by our plane-wave PAW DFT code. That relaxed the cell's atoms again at its volume, to 0.003 eV/Å, and found its force constants by perturbation theory, at 500 eV and Γ. They were interpolated to 4×4×4 wavevectors, with the long-ranged forces of the Born charges. A mode's diffusivity sums its couplings to the others by the heat flux, and we gave that sum's delta function a Gaussian's standard deviation of 1 meV, which is four spacings of the lower half of the modes. The modes have Bose–Einstein statistics, and the structure is frozen at every temperature. Anharmonicity, the long free paths of sound waves, any electrons' heat and a film's interfaces are left out.", "known_error": "It usually reads low, and it failed its check on films. For about 55 bulk oxide glasses at room temperature, it gave a median 0.8 of the measured value, and 0.65 to 1.1 for eight in ten. About a quarter of those were measured as diffusivities, which we multiplied by our own heat capacities. For 19 oxide and nitride films the median was 0.8 too, but that range was 0.5 to 1.6, and it predicted the changes between one laboratory's films no better than assuming none. In–Zn and In–Ga–Zn oxides read 0.45 to 0.75, and no oxide of Hf or Zr could be checked. Other temperatures are nearly unchecked, and the cold values can be much lower still, as Si₃N₄'s was at 100 K.", "at_300_k_w_per_m_k": 0.69, "along_x_y_and_z_at_300_k_w_per_m_k": [0.677, 0.672, 0.72], "by_temperature_w_per_m_k": {"100 K": 0.379, "150 K": 0.501, "200 K": 0.587, "250 K": 0.647, "300 K": 0.69, "400 K": 0.743, "500 K": 0.773, "600 K": 0.791}}, "dielectric_response": {"method": "Perturbation theory in r²SCAN+rVV10 by our DFT code, on a shifted 2×2×2 mesh, with the ions' part from the harmonic modes at Γ. One soft mode can dominate that part in a cell.", "known_error": "These weren't themselves checked against measurements. In 356 oxide cells both constants were a median 2% above those of a method in VASP, whose static constant erred by about 25% against measured oxides. That one was 1.6 to 1.8 times too high for five of nine films with much La or Zr, and only 0.4 to 0.6 of the four highest measured constants, those of Nb₂O₅, SrTa₂O₆, LaLuO₃ and a bismuth borate.", "electronic_dielectric_constant": 4.37, "static_dielectric_constant": 17.0, "mean_born_charges_e": {"In": 3.4, "O": -2.1, "Sn": 4.17, "W": 5.75, "Zn": 2.61}}, "run_times": ["r²SCAN+rVV10 relaxation, perturbation theory with a field and Allen–Feldman sums in our DFT code (101 atoms): 648 s on 16 vCPUs (AMD EPYC)."]}